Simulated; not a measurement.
{"material": "amorphous SiO₂/largely crystalline HfO₂ with an oxide layer of 75% Ti and 25% Tc", "family": "dipole layers between amorphous silica and largely crystalline hafnia", "design": {"dopant": "Tc", "codopant": "Ti", "share": 75}, "added_cations_1e14_per_cm2": {"Tc": 1.81, "Ti": 5.44}, "method": "Learned potentials made this structure. NEP89 quenched the two films, and PET-MAD relaxed them, and then, with every mass set to 25 u, melted the middle of the stack at 5000 K, held it at 3200 K for 4.5 ps, cooled it to 1400 K in 9 ps and then to 100 K, and relaxed it. r²SCAN at 500 eV (PAW, Γ point, dipole correction) then relaxed it for up to 12 steps, towards 0.12 eV/Å. Atoms tagged 0 stayed where the potentials put them, and those tagged 2 moved as one body. The undoped stacks' and crystalline oxides' values were calculated beforehand in the DFT code, with the same PAW files. A threshold shift is the vacuum step of a blank, which is the same stack with a layer of HfO₂, less this stack's. In trials with Tc alone, no chain of bonds joined the silica to the hafnia in 8 of 11 cells. The shift of such a cell is that of two separate faces with the oxide between them, and not of a bonded gate stack.", "check_against_measurements": "This method missed its check: for six elements, differences between mean shifts were 0.32 V off, where 0.25 was allowed and predicting no change gives 0.44. That supports a large change's direction, and not its size. The other quantities are unchecked. No measured shift was compared for Tc. Measured with Ti alone, in other stacks: about +0.25 V for 1 nm of its oxide (Maeng et al., Applied Physics Letters 96, 082905, 2010).", "limits": "There is no silicon channel, gate metal or fixed charge, and the layer was put at the interface by hand. The potentials have no explicit long-range electrostatics. PET-MAD's energies favour large dipoles more than r²SCAN's do, so it probably exaggerates differences between layers. The slab's free faces can set its gap. The melt's height is fixed by an assumed volume for each oxide, which the added thickness mostly repeats.", "note": "This is one small glass. Its step scatters from glass to glass by 0.6 to 1.2 V, depending on the layer, so only the mean of many is a prediction. A state's shares are as the DFT code divides it among the atoms, and another division would give other shares.", "zero_of_the_shifts": "The blank only adds HfO₂ to HfO₂, which should shift nothing, yet its vacuum step lies 0.26 ± 0.05 V from that of the stack with no layer, for an unknown cause. So the zero of these shifts is unsure by about that much, and those from the blank were mostly more negative than the measured ones.", "threshold_shift_of_all_cells_V": {"mean": -0.349, "standard_error": 0.079, "cells": 114, "mean_from_the_stack_with_no_layer": -0.101}, "r2SCAN": {"vacuum_step_hafnia_less_silica_eV": -1.006, "slab_gap_eV": 1.319, "highest_filled_state_shares": {"Si": 0.0, "O": 0.94, "Hf": 0.04, "Ti": 0.01, "Tc": 0.0}, "lowest_empty_state_shares": {"Si": 0.01, "O": 0.46, "Hf": 0.01, "Ti": 0.0, "Tc": 0.51}, "threshold_shift_V": -0.235, "largest_force_left_eV_per_angstrom": 0.082, "dopants": {"Tc": {"effective_coordination_number": 4.11, "oxygen_bond_angstrom": 1.76, "share_of_its_oxygens_on_Si": 0.33, "share_of_its_oxygens_on_Hf": 0.22}, "Ti": {"effective_coordination_number": 4.68, "oxygen_bond_angstrom": 1.892, "share_of_its_oxygens_on_Si": 0.39, "share_of_its_oxygens_on_Hf": 0.61}}, "Si_O_Si_bridges": 40, "oxygens_on_one_Si": 16, "O_O_bonds": 0}, "structure_from_the_learned_potentials": {"cell_angstrom": [10.5, 10.5, 30.0], "elements": "Si Si O O O O Si Si O Si Si Si O O Si O O O O O Si Si Si O Si Si O O Si Si O Si O O O O O Si Si O O O O O O O O O O O Si O Si O O O Si O O O Si O O O O O O O O Si Si O O O O O Hf Hf Hf O O O Hf O O O O O Hf O Hf O Hf O O O O Hf O O Hf O Hf Hf Hf O O Hf Hf O Hf O O O O O Hf O O O O O Hf Hf Hf O Hf O Hf O O O O O O Hf O O O O O Hf O Hf Ti Tc O O O O O O Ti O O O Ti O O O Ti O Ti O O Tc O O Ti O O", "tags": "111011101000100000101010100111110001000011100110010010100101111001100101112111111212122221212121122212221112112222121112212121122211112222221121111111111111111111111111111", "positions_angstrom": [[10.318, 8.196, 12.511], [8.294, 0.964, 9.317], [1.916, 5.72, 9.677], [2.651, 1.291, 7.328], [4.362, 9.5, 16.265], [9.375, 7.31, 11.53], [2.914, 7.956, 12.63], [8.625, 1.405, 6.219], [7.029, 5.911, 11.922], [2.862, 2.906, 7.259], [1.826, 6.92, 8.611], [10.411, 3.842, 6.169], [1.338, 7.786, 12.311], [6.499, 3.457, 7.492], [7.624, 4.631, 7.536], [4.256, 3.054, 6.337], [7.015, 5.874, 6.712], [8.949, 10.359, 5.796], [7.508, 8.254, 13.04], [7.37, 8.236, 5.67], [0.231, 0.379, 11.186], [3.783, 0.12, 7.366], [1.776, 4.11, 9.621], [3.461, 9.398, 6.334], [7.744, 7.347, 11.674], [7.291, 8.768, 8.877], [8.755, 1.414, 7.862], [3.761, 5.121, 18.608], [1.457, 2.875, 12.347], [8.995, 3.893, 9.879], [0.275, 1.85, 11.898], [6.408, 2.512, 14.739], [2.096, 7.242, 5.465], [6.136, 8.044, 7.986], [7.091, 1.838, 5.732], [2.546, 1.98, 13.133], [9.135, 4.276, 7.082], [0.604, 6.722, 5.953], [6.324, 7.329, 6.523], [3.176, 3.6, 8.717], [4.332, 2.545, 17.269], [10.226, 9.788, 12.262], [8.154, 2.458, 9.988], [7.843, 4.937, 9.1], [9.776, 2.42, 5.587], [7.255, 8.056, 10.318], [1.626, 8.351, 9.327], [1.421, 3.504, 6.752], [3.222, 7.095, 7.788], [0.117, 3.799, 9.367], [3.409, 7.758, 6.31], [8.639, 8.682, 7.917], [0.515, 4.471, 17.062], [4.869, 7.239, 5.801], [3.494, 8.561, 11.196], [10.0, 7.893, 5.688], [8.78, 8.806, 6.269], [1.73, 0.052, 10.601], [7.026, 10.352, 9.124], [9.153, 4.323, 11.434], [3.449, 2.283, 14.423], [6.524, 3.863, 15.704], [2.157, 3.457, 11.025], [5.224, 0.85, 7.141], [3.758, 9.966, 8.827], [3.312, 9.116, 13.742], [1.2, 5.356, 15.881], [0.204, 5.249, 5.332], [0.657, 6.54, 7.57], [2.711, 9.386, 9.985], [5.748, 2.313, 6.62], [9.573, 0.294, 10.052], [2.992, 1.179, 15.532], [3.798, 2.366, 20.632], [7.926, 2.529, 24.663], [6.187, 1.126, 18.82], [5.101, 4.448, 17.246], [4.197, 4.282, 20.501], [4.846, 7.775, 20.521], [9.085, 9.518, 20.744], [1.285, 0.755, 19.076], [2.676, 6.034, 24.656], [10.126, 7.757, 20.496], [10.368, 2.532, 24.605], [2.135, 4.31, 20.101], [7.928, 6.028, 24.658], [2.67, 9.533, 24.66], [10.322, 7.785, 22.649], [9.073, 7.781, 24.235], [0.516, 5.256, 18.494], [6.486, 9.529, 23.135], [0.434, 2.53, 21.018], [9.074, 0.778, 24.238], [1.0, 6.194, 21.015], [7.599, 4.276, 22.846], [3.541, 6.286, 20.843], [6.576, 9.571, 17.475], [3.82, 0.78, 24.236], [5.072, 0.779, 22.651], [7.601, 0.777, 22.849], [2.527, 1.593, 17.523], [5.073, 7.778, 22.649], [3.82, 7.782, 24.232], [3.822, 4.281, 24.237], [10.343, 0.695, 20.495], [6.301, 9.546, 20.849], [6.507, 1.277, 15.811], [1.237, 6.034, 23.129], [7.613, 9.54, 19.323], [6.201, 6.072, 20.988], [6.486, 6.028, 23.134], [7.6, 7.78, 22.847], [5.072, 4.28, 22.652], [10.324, 0.78, 22.65], [1.065, 9.51, 20.963], [10.369, 6.033, 24.603], [5.192, 7.811, 17.102], [1.237, 3.041, 17.225], [6.967, 5.638, 17.443], [2.35, 7.784, 22.841], [2.351, 0.784, 22.844], [1.988, 10.008, 17.116], [6.485, 2.526, 23.136], [7.512, 5.918, 19.471], [1.234, 9.534, 23.13], [6.491, 7.779, 15.372], [4.862, 0.763, 20.453], [10.364, 9.534, 24.605], [1.237, 2.532, 23.132], [2.675, 2.533, 24.661], [1.136, 7.759, 19.074], [5.982, 3.997, 19.157], [8.596, 7.754, 19.046], [8.765, 7.013, 16.092], [5.111, 9.529, 24.603], [9.073, 4.278, 24.233], [5.117, 2.529, 24.609], [5.119, 6.033, 24.609], [7.922, 9.53, 24.668], [2.351, 4.282, 22.846], [1.033, 10.06, 14.676], [0.011, 4.414, 20.442], [10.323, 4.278, 22.647], [2.321, 9.434, 19.236], [8.084, 5.159, 16.012], [2.404, 9.428, 15.396], [3.734, 9.523, 20.739], [4.517, 6.141, 16.357], [9.432, 4.228, 16.673], [3.192, 6.496, 13.331], [1.149, 4.179, 13.297], [3.276, 3.846, 14.915], [2.263, 6.125, 19.388], [2.096, 7.802, 15.649], [9.075, 5.993, 20.751], [8.633, 1.031, 19.362], [7.904, 4.487, 12.721], [3.646, 7.847, 18.676], [3.894, 0.322, 18.572], [8.406, 5.329, 14.194], [7.345, 2.525, 19.524], [6.14, 7.59, 18.968], [5.457, 0.47, 17.101], [7.388, 2.861, 13.49], [4.993, 2.224, 14.011], [8.142, 8.139, 14.841], [8.419, 9.671, 15.396], [9.856, 7.843, 14.019], [2.222, 5.216, 14.373], [8.612, 3.89, 19.53], [6.526, 2.251, 21.059]]}, "structure_after_r2SCAN": {"cell_angstrom": [10.5, 10.5, 30.0], "elements": "Si Si O O O O Si Si O Si Si Si O O Si O O O O O Si Si Si O Si Si O O Si Si O Si O O O O O Si Si O O O O O O O O O O O Si O Si O O O Si O O O Si O O O O O O O O Si Si O O O O O Hf Hf Hf O O O Hf O O O O O Hf O Hf O Hf O O O O Hf O O Hf O Hf Hf Hf O O Hf Hf O Hf O O O O O Hf O O O O O Hf Hf Hf O Hf O Hf O O O O O O Hf O O O O O Hf O Hf Ti Tc O O O O O O Ti O O O Ti O O O Ti O Ti O O Tc O O Ti O O", "tags": "111011101000100000101010100111110001000011100110010010100101111001100101112111111212122221212121122212221112112222121112212121122211112222221121111111111111111111111111111", "positions_angstrom": [[10.358, 8.218, 12.496], [8.292, 0.966, 9.317], [1.911, 5.721, 9.671], [2.651, 1.291, 7.328], [4.492, 9.72, 16.19], [9.42, 7.319, 11.519], [2.956, 8.038, 12.618], [8.625, 1.405, 6.219], [7.051, 5.941, 11.901], [2.862, 2.906, 7.259], [1.826, 6.92, 8.611], [10.411, 3.842, 6.169], [1.387, 7.846, 12.286], [6.499, 3.457, 7.492], [7.624, 4.631, 7.536], [4.256, 3.054, 6.337], [7.015, 5.874, 6.712], [8.949, 10.359, 5.796], [7.589, 8.267, 13.056], [7.37, 8.236, 5.67], [0.23, 0.389, 11.171], [3.783, 0.12, 7.366], [1.769, 4.114, 9.594], [3.461, 9.398, 6.334], [7.79, 7.372, 11.68], [7.291, 8.768, 8.877], [8.755, 1.414, 7.862], [3.858, 5.256, 18.545], [1.468, 2.877, 12.31], [9.006, 3.896, 9.859], [0.279, 1.854, 11.888], [6.487, 2.549, 14.692], [2.096, 7.242, 5.465], [6.136, 8.044, 7.986], [7.091, 1.838, 5.732], [2.619, 2.011, 13.036], [9.135, 4.276, 7.082], [0.604, 6.722, 5.953], [6.324, 7.329, 6.523], [3.176, 3.6, 8.717], [4.52, 2.649, 17.157], [10.233, 9.807, 12.254], [8.161, 2.464, 9.984], [7.843, 4.937, 9.1], [9.776, 2.42, 5.587], [7.289, 8.076, 10.324], [1.634, 8.349, 9.333], [1.421, 3.504, 6.752], [3.222, 7.095, 7.788], [0.118, 3.791, 9.321], [3.409, 7.758, 6.31], [8.639, 8.682, 7.917], [0.681, 4.63, 16.999], [4.869, 7.239, 5.801], [3.532, 8.625, 11.184], [10.0, 7.893, 5.688], [8.78, 8.806, 6.269], [1.724, 0.065, 10.578], [7.026, 10.352, 9.124], [9.204, 4.354, 11.4], [3.503, 2.349, 14.331], [6.616, 3.911, 15.634], [2.148, 3.464, 10.989], [5.224, 0.85, 7.141], [3.758, 9.966, 8.827], [3.345, 9.194, 13.739], [1.318, 5.505, 15.779], [0.204, 5.249, 5.332], [0.657, 6.54, 7.57], [2.711, 9.401, 9.978], [5.748, 2.313, 6.62], [9.576, 0.298, 10.037], [2.966, 1.308, 15.458], [3.967, 2.542, 20.6], [8.124, 2.755, 24.607], [6.43, 1.264, 18.789], [5.272, 4.566, 17.252], [4.295, 4.466, 20.47], [5.049, 7.938, 20.448], [9.272, 9.802, 20.701], [1.483, 0.973, 19.034], [2.874, 6.259, 24.601], [10.261, 8.003, 20.454], [10.566, 2.757, 24.55], [2.26, 4.528, 20.083], [8.126, 6.253, 24.602], [2.868, 9.758, 24.605], [10.52, 8.01, 22.593], [9.271, 8.006, 24.18], [0.653, 5.451, 18.409], [6.684, 9.754, 23.08], [0.616, 2.769, 20.97], [9.272, 1.004, 24.182], [1.171, 6.433, 20.946], [7.797, 4.501, 22.79], [3.718, 6.494, 20.775], [6.63, 9.637, 17.55], [4.018, 1.006, 24.18], [5.27, 1.004, 22.595], [7.799, 1.002, 22.794], [2.695, 1.758, 17.458], [5.27, 8.004, 22.593], [4.018, 8.007, 24.177], [4.02, 4.506, 24.182], [10.555, 0.947, 20.452], [6.495, 9.732, 20.736], [6.679, 1.328, 15.757], [1.434, 6.259, 23.074], [7.838, 9.962, 19.274], [6.442, 6.34, 20.966], [6.684, 6.253, 23.079], [7.798, 8.006, 22.792], [5.27, 4.505, 22.597], [10.521, 1.006, 22.594], [1.243, 9.735, 20.918], [10.567, 6.258, 24.547], [5.21, 7.956, 17.04], [1.478, 3.254, 17.196], [7.23, 5.532, 17.429], [2.548, 8.01, 22.786], [2.549, 1.009, 22.788], [2.121, 10.175, 17.112], [6.683, 2.752, 23.08], [7.69, 6.164, 19.399], [1.432, 9.759, 23.075], [6.574, 7.896, 15.361], [5.043, 0.948, 20.409], [10.562, 9.759, 24.549], [1.435, 2.758, 23.077], [2.873, 2.758, 24.606], [1.258, 7.983, 19.023], [6.061, 4.14, 19.184], [8.647, 8.046, 19.051], [8.862, 6.998, 16.091], [5.309, 9.754, 24.548], [9.271, 4.503, 24.177], [5.315, 2.754, 24.554], [5.317, 6.258, 24.553], [8.119, 9.755, 24.613], [2.549, 4.508, 22.79], [1.044, 10.026, 14.707], [0.162, 4.646, 20.404], [10.521, 4.504, 22.592], [2.487, 9.632, 19.221], [8.23, 5.118, 15.944], [2.485, 9.548, 15.406], [3.932, 9.709, 20.693], [4.736, 6.22, 16.307], [9.638, 4.246, 16.574], [3.253, 6.579, 13.299], [1.145, 4.18, 13.252], [3.341, 3.923, 14.765], [2.402, 6.332, 19.329], [2.325, 7.932, 15.813], [9.26, 6.234, 20.683], [8.876, 1.327, 19.292], [7.945, 4.53, 12.678], [3.744, 8.047, 18.62], [4.078, 0.512, 18.529], [8.488, 5.408, 14.121], [7.498, 2.779, 19.476], [6.138, 7.452, 18.79], [5.607, 0.576, 17.07], [7.447, 2.895, 13.43], [5.061, 2.222, 14.001], [8.25, 8.136, 14.861], [8.571, 9.667, 15.411], [9.942, 7.85, 14.008], [2.255, 5.258, 14.244], [8.759, 4.121, 19.518], [6.738, 2.431, 21.012]]}, "run_times": ["melt and quench of 2 cells with the learned potential PET-MAD, 64 runs (171 atoms): 2,274 to 5,690 s each on 4 vCPUs (AMD EPYC, Intel Xeon).", "r²SCAN relaxation, 128 runs (171 atoms): 137 to 883 s each on 16 vCPUs (AMD EPYC, Intel Xeon).", "HSE06 single point, 3 runs (171 atoms): 1,009 to 1,162 s each on 16 vCPUs (AMD EPYC)."]}